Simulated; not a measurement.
{"formula": "CsH2ClF8", "space_group": "P-1", "property": "Bader charges", "method": {"name": "r²SCAN, with Bader's analysis of the density", "program": "our DFT code", "known_error": "In our tests on over 100 crystals, our DFT code's and VASP's mean charges of an element differed by 0.01 e in the median, and by about 0.3 e at most, in perchlorates, where our DFT code's match a calculation with all the electrons."}, "notes": ["Sites are numbered by element in the order of the structure's list, and are given only where an element's atoms differ by 0.05 e or more.", "A Bader charge is not an oxidation state: in a salt it's usually smaller, and in an alloy it also counts how the atoms share the space.", "Our own script averages the atoms' charges, and gives any maximum of the density on a bond between two like atoms of a non-metal or metalloid to those atoms.", "The remaining notes are on the crystal's structure and ground state.", "The gap of a halide in r²SCAN is typically 25 to 35% too narrow, by our tests."], "caution": "The crystal's structure or ground state is in some doubt; see the notes after the results.", "values": {"mean_charges_e": {"Cs": 0.96, "H": 0.75, "Cl": 1.88, "F": -0.54}, "charges_of_unlike_sites_e": {"F1": -0.47, "F2": -0.45, "F3": -0.48, "F4": -0.77}, "mean_basin_volumes_Å3": {"Cs": 35.8, "H": 1.2, "Cl": 7.6, "F": 16.7}}, "structure": {"cell": {"a": 5.27, "b": 5.391, "c": 6.892, "alpha": 80.43, "beta": 82.34, "gamma": 84.63}, "sites": [["Cs", "1a", 0, 0, 0], ["H", "2i", 0.3914, 0.1839, 0.3072], ["Cl", "1g", 0, 0.5, 0.5], ["F", "2i", 0.0727, 0.5545, 0.7349], ["F", "2i", 0.2585, 0.6748, 0.3779], ["F", "2i", 0.2139, 0.2093, 0.521], ["F", "2i", 0.4621, 0.165, 0.1769]], "relaxed_in": "r²SCAN", "starting_structure": "a calculated one from the Alexandria database"}, "ground_state": {"method": "r²SCAN", "program": "our DFT code", "energy_above_hull_meV_per_atom": 46, "magnetic_order": "none"}, "notes_on_the_results": {"notes": ["The basins leave out 6% of the cell, where the density is under 0.001 electrons per bohr³.", "The remaining notes are on the crystal's structure and ground state.", "The crystal's relaxation moved far from the starting structure."]}, "run_times": {"this_property": ["Our DFT code, r²SCAN single point with Bader charges (12 atoms, 196 k-points): 12 s on 16 vCPUs (Intel Xeon)."]}}